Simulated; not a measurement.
{"formula": "(O2)Pd2(HF)2(HF2)F8", "space_group": "P-1", "property": "magnetic ground state among collinear orders", "method": {"name": "r²SCAN+rVV10", "program": "dft", "known_error": "On insulators without a U in our tests, it told rightly whether a magnet has a net moment or is an antiferromagnet in 124 of 135, missed measured ordered moments by 0.4 μB on average, and gave an order to 9 of 22 that really have none. Its competing phases and elements may have used any of our builds. Put on one zero, their energies agreed within 0.13 meV per atom in nine of ten, but about one magnetic run in fifty ended in another state."}, "notes": ["The moments are spins alone, and a site's is that within a sphere whose radius is about 0.4 of its atom's shortest bond.", "A label such as O1 counts that element's sites, in the structure's order.", "Where the moments lie on non-metals, the gap in r²SCAN+rVV10 can be far narrower than a hybrid functional's."], "caution": "Some of these results are doubtful; see the notes after them.", "structure": {"cell": {"a": 5.493, "b": 9.419, "c": 9.951, "alpha": 113.25, "beta": 103.26, "gamma": 102.01}, "sites": [["Pd", "2i", 0.0509, 0.245, 0.2936], ["Pd", "2i", 0.3418, 0.7761, 0.1917], ["O", "2i", 0.1665, 0.3628, 0.7226], ["O", "2i", 0.2988, 0.4672, 0.714], ["H", "2i", 0.123, 0.2879, 0.0552], ["H", "2i", 0.2975, 0.0621, 0.3783], ["H", "2i", 0.3384, 0.0264, 0.8706], ["F", "2i", 0.0262, 0.3101, 0.9475], ["F", "2i", 0.1281, 0.9922, 0.861], ["F", "2i", 0.1232, 0.7883, 0.5764], ["F", "2i", 0.2168, 0.4651, 0.4353], ["F", "2i", 0.2475, 0.9304, 0.358], ["F", "2i", 0.2279, 0.7087, 0.809], ["F", "2i", 0.2364, 0.2726, 0.1504], ["F", "2i", 0.2482, 0.6189, 0.2585], ["F", "2i", 0.3085, 0.1465, 0.6706], ["F", "2i", 0.346, 0.1946, 0.3979], ["F", "2i", 0.4381, 0.9426, 0.1232], ["F", "2i", 0.4345, 0.6297, 0.0393]], "relaxed_in": "r²SCAN+rVV10", "starting_structure": "a calculated one from the Open Quantum Materials Database"}, "values": {"magnetic_order": "ferromagnetic", "kind_of_order_is_decided_in_this_method": false, "net_moment_μB_per_formula_unit": 1.0, "magnetisation_T": 0.054, "site_moments_μB": {"O1": 0.3, "O2": 0.31, "F9": -0.04}, "list_of_orders": [{"order": "spins opposed in all of the O2–O2 pairs at 5.08 Å, all of the O1–O2 pairs at 5.10 Å and half of the O1–O1 pairs at 6.07 Å", "energy_meV_per_magnetic_atom": -0.1}, {"order": "spins opposed in all of the O2–O2 pairs at 5.08 Å, all of the O1–O2 pairs at 5.10 Å and all of the O1–O1 pairs at 6.07 Å", "energy_meV_per_magnetic_atom": -0.1}, {"order": "spins opposed in all of the O2–O2 pairs at 5.08 Å, none of the O1–O2 pairs at 5.10 Å and all of the O1–O1 pairs at 6.07 Å", "energy_meV_per_magnetic_atom": 0.0}, {"order": "parallel spins", "energy_meV_per_magnetic_atom": 0}]}, "ground_state": {"method": "r²SCAN+rVV10", "program": "dft", "energy_above_hull_meV_per_atom": 0}, "notes_on_the_results": {"notes": ["By their coarse meshes of k-points, the list's energies can be several meV off.", "The lowest orders that were compared lie within 1 meV per magnetic atom of each other, so in this method the crystal would order only below about 10 K, if at all, unless other pairs of spins couple more strongly.", "The magnetic order is undecided, since the lowest states are too close to rank with confidence. One of them has opposed spins and no net moment, and the values are for another.", "No state is clearly lower than this one, of those found from 24 collinear starts. The list's distances and energies, per O, are from rougher runs with fewer k-points, on the structure relaxed from parallel spins. With the two compared states relaxed and with the full k-points, the lowest of them lies 0.1 meV per O below this state, which is too little to count. In the rougher runs, an opposed order at +0.2 meV per O has a gap in r²SCAN+rVV10 that is 0.08 eV wider than parallel spins'. The list leaves out further states, from 0.0 up."]}}